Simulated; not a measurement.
{"formula": "GaMo4S8", "space_group": "F-43m", "property": "a magnetic insulator's quasiparticle gap, and each spin's band edges", "method": {"name": "spin-polarised G₀W₀, starting from the crystal as relaxed in r²SCAN", "program": "VASP 6.6.1", "settings": {"start": "r²SCAN"}, "as_run": ["G₀W₀ from r²SCAN, by VASP, on its structure and magnetic order from r²SCAN, with the screening's full dependence on frequency and without spin–orbit coupling or phonons. The response is broadened by 0.1 eV, where our other G₀W₀ calculations in VASP usually have 0.4.", "The shifts are those of like states in self-consistent r²SCAN, at the edges' k-points and others near them in energy. That run starts from the collinear filling of the orbitals, and tries no other."], "by_quantity": ["band gap, least direct gap: G₀W₀ from r²SCAN", "band gap: G₀W₀ from r²SCAN with spin–orbit coupling"], "spin_orbit_shift_from": {"band gap": "r²SCAN"}, "in_general": "One step of many-body perturbation theory corrects each spin's band edges, in the ground state's magnetic order. Multiplets and phonons are left out, as is spin–orbit coupling unless named. Against 15 magnets' measured, mostly optical gaps, G₀W₀ from r²SCAN missed by 0.35 eV on average. From HSE06 it was near for Mn²⁺, and otherwise 0.8–1.8 eV too wide. In one more, nearly gapless in r²SCAN, both were far too narrow. Those tests broadened the response by 0.4 eV, and not by 0.1 as here. VASP calculates every self-energy. Our own scripts extrapolate its results in mesh and basis, carry the basis's effect from state to state by a fit, interpolate between k-points, and add spin–orbit shifts from r²SCAN or else PBEsol, usually with a U, though not here.", "caveats": ["In tests on several magnets, a second GW code with other pseudopotentials gave gaps up to 0.6 eV wider or narrower, which the stated numerical error doesn't cover."]}, "caution": "Some of these results are doubtful; see the notes after them.", "structure": {"cell": {"a": 9.79}, "sites": [["Ga", "4a", 0, 0, 0], ["Mo", "16e", 0.3984, 0.3984, 0.3984], ["S", "16e", 0.135, 0.135, 0.135], ["S", "16e", 0.6331, 0.6331, 0.6331]], "relaxed_in": "r²SCAN", "starting_structure": "a measured one from the Crystallography Open Database"}, "values": {"band_gap_by_G₀W₀_from_r²SCAN_in_eV": 0.54, "least_direct_gap_within_one_spin_by_G₀W₀_from_r²SCAN_in_eV": 0.56, "splitting_of_the_conduction_edge_between_the_spins_by_G₀W₀_from_r²SCAN_in_eV": 1.14, "splitting_of_the_valence_edge_between_the_spins_by_G₀W₀_from_r²SCAN_in_eV": 0.1, "edges_in_opposite_spins_by_G₀W₀_from_r²SCAN": false, "band_gap_of_the_r²SCAN_run_from_which_G₀W₀_starts_in_eV": 0.21, "margin_from_the_conduction_edge_up_to_the_lowest_empty_d_level_by_G₀W₀_from_r²SCAN_in_eV": 0, "band_gap_by_G₀W₀_from_r²SCAN_with_spin–orbit_coupling_in_eV": 0.53, "splitting_of_the_conduction_edge_between_the_spins_by_G₀W₀_from_r²SCAN_with_spin–orbit_coupling_in_eV": 1.14, "margin_from_the_conduction_edge_up_to_the_lowest_empty_d_level_by_G₀W₀_from_r²SCAN_with_spin–orbit_coupling_in_eV": 0}, "notes_on_the_results": {"notes": ["G₀W₀ from r²SCAN, by VASP, on its structure and magnetic order from r²SCAN, with the screening's full dependence on frequency and without spin–orbit coupling or phonons. The response is broadened by 0.1 eV, where our other G₀W₀ calculations in VASP usually have 0.4.", "Band gap by G₀W₀: 0.54 eV, indirect, from X to W. Both edges belong to the minority spin. The least direct gap within one spin is 0.56 eV, at W. Other k-points, in another valley or along a flat band, lie so near an edge in energy that whether the gap is direct is too close to tell.", "The valence top of the minority spin lies 0.10 eV above the other spin's, and the conduction bottom of the minority spin lies 1.14 eV below the other spin's. In r²SCAN the two bottoms lie 1.08 eV apart.", "By their charge within the atoms' spheres, the states at the top are 60% Mo d and 13% S p, and those at the bottom 58% Mo d. Those at the other spin's bottom are 59% Mo d. In these runs r²SCAN's own gap is 0.21 eV. The electrons' permittivity ε∞, in the RPA on r²SCAN's orbitals, is 12.0 on the finest mesh, and 11.4 on the one before. The quasiparticles' weights Z are 0.70 at the top and 0.70 at the bottom.", "Convergence: meshes of 8 and 16 k-points, with the screening and the empty bands cut off at 100 eV, put the two edge states 0.51 eV apart. Extrapolating the mesh changes that by 0.00 eV, and extrapolating the basis by +0.03 eV. These steps are numerical, and only their sum is G₀W₀'s gap. The basis's effect was found on a coarse mesh, with cutoffs of up to 350 eV, and carried to these states by a fit on their orbitals. The gap's numerical error is about ±0.06 eV, mostly from the basis. The error of the conduction bottoms' distance is about ±0.06 eV.", "The main G₀W₀ runs broaden the response by 0.1 eV, on 512 frequencies, and find the self-energy by VASP's spectral method. Those for the basis's effect, of which only the differences are used, broaden it by 0.4 eV, on 128, without that method. The numerical error has no term for the broadening of the response, which matters most where the starting gap is narrow.", "With spin–orbit coupling and the spins along c, the gap is 0.53 eV and the two spins' conduction bottoms lie 1.14 eV apart. The shifts are those of like states in self-consistent r²SCAN, at the edges' k-points and others near them in energy. That run starts from the collinear filling of the orbitals, and tries no other.", "So narrow a gap in r²SCAN screens too strongly, and one step of GW from it is unreliable.", "The cubic symmetry leaves a partly filled degenerate level, and the calculated state fills only some of its orbitals. So it isn't quite cubic, and its slight distortion is averaged out of the structure that is given. Its magnetic order is undecided, and these results are for the ferromagnet."], "on_the_method": {"caveats": ["So narrow a gap in r²SCAN screens too strongly, and one step of GW from it is unreliable.", "The gap's numerical error is about ±0.06 eV, mostly from the basis.", "The error of the conduction bottoms' distance is about ±0.06 eV.", "The numerical error has no term for the broadening of the response, which matters most where the starting gap is narrow."], "uncertainty_of_the_calculation": {"band gap": "0.06 eV"}}}, "run_times": {"this_calculation": ["VASP, G₀W₀@r²SCAN quasiparticle energies with their ground state, 3 runs (13 atoms, 592 bands, 100 eV screening cutoff, spin-polarised): from 2.7 min (1 k-point) to 68 min (16 k-points) on 16 vCPUs (AMD EPYC), summing to 98 min.", "VASP, G₀W₀@r²SCAN quasiparticle energies with their ground state, 2 runs (13 atoms, 1 k-point, spin-polarised): 12 min (2,304 bands, 260 eV screening cutoff) and 34 min (3,552 bands, 350 eV screening cutoff) on 32 vCPUs (AMD EPYC).", "VASP, r²SCAN band energies with and without spin–orbit coupling, including their ground state (13 atoms, 1 k-point, spin-polarised): 7.0 min on 16 vCPUs (AMD EPYC).", "Together these used 52 vCPU-hours."]}}